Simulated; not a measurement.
{"formula": "CsCeP4O12", "space_group": "P2_1", "property": "Bader charges", "method": {"name": "r²SCAN+U (U = 1 eV on Ce), with Bader's analysis of the density", "program": "our DFT code", "known_error": "In our tests on over 100 crystals, our DFT code's and VASP's mean charges of an element differed by 0.01 e in the median, and by about 0.3 e at most, in perchlorates, where our DFT code's match a calculation with all the electrons."}, "notes": ["Sites are numbered by element in the order of the structure's list, and are given only where an element's atoms differ by 0.05 e or more.", "A Bader charge is not an oxidation state: in a salt it's usually smaller, and in an alloy it also counts how the atoms share the space.", "Our own script averages the atoms' charges, and gives any maximum of the density on a bond between two like atoms of a non-metal or metalloid to those atoms.", "The remaining notes are on the crystal's structure and ground state.", "In our tests on UO₂, CeO₂ and CeF₃, the gap in r²SCAN+U was about 1 to 3 eV too narrow (against the measured gaps in Chen and Kaltsoyannis, J. Phys. Chem. C 126, 11426, 2022; Lukens et al., Chemical Science, 2023; and Itoh et al., Journal of Luminescence, 2009).", "r²SCAN+U can choose the wrong magnetic order, or give one to a crystal that really has none."], "caution": "The crystal's structure or ground state is in some doubt; see the notes after the results.", "structure": {"cell": {"a": 7.223, "b": 9.294, "c": 8.856, "beta": 99.37}, "sites": [["Cs", "2a", 0.1724, -0.002, 0.176], ["Ce", "2a", 0.2955, 0.1632, 0.6967], ["P", "2a", 0.1469, 0.5367, 0.544], ["P", "2a", 0.1947, 0.5904, 0.2275], ["P", "2a", 0.4162, 0.3893, 0.0713], ["P", "2a", 0.4389, 0.7703, 0.6265], ["O", "2a", 0.006, 0.1333, 0.8158], ["O", "2a", 0.0371, 0.1115, 0.4897], ["O", "2a", 0.1573, 0.4, 0.6315], ["O", "2a", 0.2272, 0.5068, 0.3887], ["O", "2a", 0.2276, 0.4626, 0.1136], ["O", "2a", 0.2927, 0.644, 0.6411], ["O", "2a", 0.3442, 0.7011, 0.2317], ["O", "2a", 0.3441, 0.9113, 0.5938], ["O", "2a", 0.3578, 0.3174, 0.9227], ["O", "2a", 0.4246, 0.2175, 0.4693], ["O", "2a", 0.4258, 0.9942, 0.9094], ["O", "2a", 0.4547, 0.2654, 0.1985]], "relaxed_in": "r²SCAN+U (U = 1 eV on Ce)", "starting_structure": "a calculated one from the Materials Project"}, "values": {"mean_charges_e": {"Cs": 0.93, "Ce": 2.38, "P": 3.87, "O": -1.57}, "charges_of_unlike_sites_e": {"O1": -1.55, "O2": -1.54, "O3": -1.54, "O4": -1.61, "O5": -1.61, "O6": -1.61, "O7": -1.55, "O8": -1.55, "O9": -1.54, "O10": -1.54, "O11": -1.55, "O12": -1.61}, "mean_basin_volumes_Å3": {"Cs": 38.1, "Ce": 17.4, "P": 2.9, "O": 17.0}}, "ground_state": {"method": "r²SCAN+U", "program": "our DFT code", "energy_above_hull_meV_per_atom": 0, "magnetic_order": "ferromagnetic", "kind_of_order_is_decided_in_this_method": false}, "notes_on_the_results": {"notes": ["The basins leave out 7% of the cell, where the density is under 0.001 electrons per bohr³.", "The remaining notes are on the crystal's structure and ground state.", "The magnetic order is undecided, since the lowest states are too close to rank with confidence."]}, "run_times": {"this_property": ["Our DFT code, r²SCAN+U single point with Bader charges (36 atoms, 60 k-points, spin-polarised): 3.1 min on 16 vCPUs (Intel Xeon)."]}}